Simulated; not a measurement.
{"formula": "Tl2MnSnF6", "space_group": "R-3", "property": "Bader charges", "method": {"name": "r²SCAN+U (U = 1.7 eV on Mn), with Bader's analysis of the density", "program": "our DFT code", "known_error": "In our tests on over 100 crystals, our DFT code's and VASP's mean charges of an element differed by 0.01 e in the median, and by about 0.3 e at most, in perchlorates, where our DFT code's match a calculation with all the electrons."}, "notes": ["A Bader charge is not an oxidation state: in a salt it's usually smaller, and in an alloy it also counts how the atoms share the space.", "Our own script averages the atoms' charges, and gives any maximum of the density on a bond between two like atoms of a non-metal or metalloid to those atoms.", "The values leave out spin–orbit coupling.", "The remaining notes are on the crystal's structure and ground state.", "In our tests on five chlorides and bromides, the gap in r²SCAN with a U was up to 1.5 eV too narrow. We have tested no fluoride, whose gap may be several eV too narrow.", "With spin–orbit coupling a gap in r²SCAN+U is usually too narrow, so it needn't be nearer the real one than the gap without.", "r²SCAN+U can choose the wrong magnetic order, or give one to a crystal that really has none."], "structure": {"cell": {"a": 6.375, "c": 14.838}, "sites": [["Tl", "6c", 0, 0, 0.2428], ["Mn", "3a", 0, 0, 0], ["Sn", "3b", 0, 0, 0.5], ["F", "18f", 0.0313, 0.4606, 0.7515]], "relaxed_in": "r²SCAN+U (U = 1.7 eV on Mn)", "starting_structure": "a calculated one from the Alexandria database"}, "values": {"mean_charges_e": {"Tl": 0.86, "Mn": 1.65, "Sn": 1.65, "F": -0.84}, "mean_basin_volumes_Å3": {"Tl": 28.3, "Mn": 9.8, "Sn": 18.5, "F": 14.9}}, "ground_state": {"method": "r²SCAN+U", "program": "our DFT code", "energy_above_hull_meV_per_atom": 80, "magnetic_order": "antiferromagnetic"}, "run_times": {"this_property": ["Our DFT code, r²SCAN+U single point with Bader charges (20 atoms, 108 k-points, spin-polarised): 23 s on 16 vCPUs (AMD EPYC)."]}}